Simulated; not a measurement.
{"formula": "TlMnAs3S6", "space_group": "P31c", "property": "electric field gradients and quadrupole couplings", "method": {"name": "r²SCAN", "program": "dft", "known_error": "In our tests on 74 crystals, none a known magnet or with a U, 83 quadrupole couplings lay typically 10% from the measured ones, but small ones can be far off, and in four salts with nearly degenerate d orbitals Fe's Mössbauer splittings were mostly 1.6 to 3 times too large."}, "notes": ["The gradients are for atoms at rest. Vzz is the tensor's principal value of largest size. A coupling is the size of eQVzz/h, for the isotope's tabulated quadrupole moment Q (Stone, IAEA, INDC(NDS)-0833, 2021). A site's number counts its element's sites in the structure's order.", "Spin–orbit coupling is left out, which can move the gradients at and beside Tl. In our tests it moved some heavy elements' by next to nothing, and Bi's in Bi₂Se₃ by over half.", "We haven't compared a gradient at Tl with measurement, so the known error doesn't cover it.", "The gradients are those of the magnetic state, whose order, uneven filling of the orbitals or slight distortion can give a site a gradient or an asymmetry that the structure's symmetry forbids. Where it makes a site's atoms differ, the largest is given. An NQR line leaves out the hyperfine field of that order, which would split it.", "The remaining notes are on the crystal's structure and ground state.", "r²SCAN can choose the wrong magnetic order, or give one to a crystal that really has none."], "caution": "The crystal's structure or ground state is in some doubt; see the notes after the results.", "structure": {"cell": {"a": 9.848, "c": 6.467}, "sites": [["Tl", "2b", "1/3", "2/3", 0], ["Mn", "2a", 0, 0, 0.2302], ["As", "6c", 0.0784, 0.3686, 0.4336], ["S", "6c", 0.0344, 0.4966, 0.7033], ["S", "6c", 0.1163, 0.2402, 0.9823]], "relaxed_in": "r²SCAN", "starting_structure": "a measured one from the Crystallography Open Database"}, "values": {"sites": {"Tl": {"Vzz_1e21_V_per_m2": 0.66, "asymmetry": 0.03}, "Mn": {"Vzz_1e21_V_per_m2": -1.35, "asymmetry": 0.0, "isotope": "55Mn", "quadrupole_coupling_size_MHz": 10.8, "highest_NQR_line_MHz": 3.24}, "As": {"Vzz_1e21_V_per_m2": -19.2, "asymmetry": 0.31, "Vzz_axis": "at 44° to its shortest bond (to S)", "isotope": "75As", "quadrupole_coupling_size_MHz": 144, "highest_NQR_line_MHz": 73.3}, "S1": {"Vzz_1e21_V_per_m2": -16.6, "asymmetry": 0.51, "isotope": "33S", "quadrupole_coupling_size_MHz": 27.9, "highest_NQR_line_MHz": 14.5}, "S2": {"Vzz_1e21_V_per_m2": 15.5, "asymmetry": 0.08, "isotope": "33S", "quadrupole_coupling_size_MHz": 25.9, "highest_NQR_line_MHz": 13.0}}}, "ground_state": {"method": "r²SCAN", "program": "dft", "energy_above_hull_meV_per_atom": 4, "magnetic_order": "antiferromagnetic"}, "notes_on_the_results": {"notes": ["By Löwdin's projections, As's p orbital along the axis of Vzz holds 1.11 electrons, and the two across it 0.81 each on average. These counts move charge from anions to cations, so they compare only between sites with like neighbours, and to about 0.03 electron. In our tests such counts followed large changes of a gradient, but not always those of about 10%.", "The remaining notes are on the crystal's structure and ground state.", "Without a U, the gap in r²SCAN of a compound with moments on an open d shell can be several times too narrow."]}, "run_times": {"this_property": ["r²SCAN single point with electric field gradients (44 atoms, 40 k-points, spin-polarised): 3.3 min on 16 vCPUs (AMD EPYC).", "r²SCAN single point (44 atoms, 40 k-points, spin-polarised): 4.0 min on 16 vCPUs (AMD EPYC).", "Together these used 1.9 vCPU-hours."]}}